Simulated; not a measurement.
{"material": "amorphous Ni₃₄Zr₂₅Ti₂₄P₁₇", "nominal_atomic_percent": {"Ni": 34.0, "P": 17.0, "Ti": 24.0, "Zr": 25.0}, "how_its_cells_were_made": "The learned potential PET-MAD-S 1.6 cooled 6 melts of about 100 atoms (starting temperature 2200 to 2400 K) at 24 to 27 K/ps, with its pressure corrected to DFT's, to 45% of their starting temperature, and then to 300 K in a few ps. VASP, in r²SCAN at one k-point, without spin, then relaxed each glass's atoms and volume at 0 K. So fast a quench leaves more disorder than a real glass has, and the composition may really crystallise or unmix.", "cells": 6, "density": {"method": "The volume that VASP's r²SCAN gave after the learned potential's quench.", "known_error": "Against 31 measured amorphous metals it was 3% high on average, and its root-mean-square error in a change was 9%.", "g_per_cm3": 6.46}, "resistivity": {"method": "Calculated by the Kubo–Greenwood formula, in r²SCAN without spin, by our plane-wave PAW DFT code, at 500 eV on a shifted 3×3×3 mesh. The formula's delta function is broadened to a half-width of 0.1 eV at 1/e of its height. The cells' conductivities are averaged over the axes and then over the cells. The structure is VASP's relaxed one, with no thermal motion, so the temperature enters only by the Fermi function. Spin–orbit coupling, localisation beyond the cell, and a real sample's impurities, voids and surfaces are left out.", "known_error": "It narrowly missed our bar on 93 measured amorphous metals with under 40% of Mn, Fe and Co. It was about 10% low on average, and the root-mean-square error of the logarithm was 26% (32% among films), against 53% for one constant. By a split made afterwards, the 71 that are based on transition metals give 21% against 28%, with 83% of clearly different pairs in the right order, where our bar is 85%. All ten that measure over 300 µΩ cm came out at 0.4 to 0.7 of that. Only one of the 93 held nitrogen, and none was a boride or phosphide of an early transition metal.", "numerical_tests": "In tests on other cells, a 4×4×4 mesh moved seven resistivities by −2 to +7%. In PBEsol, 200 atoms moved three glasses' by about 1%, and raised a better conductor's by 19%. Our own sum on VASP's matrix elements agreed within 3% in three cells, in r²SCAN and PBEsol.", "cautions": ["Some of these results are doubtful; see the notes after them."], "at_300_k_microohm_cm": 213.0, "its_standard_error_over_the_cells": 4.0, "by_cell_microohm_cm": {"1": 219.0, "2": 213.0, "3": 194.0, "4": 213.0, "5": 220.0, "6": 220.0}, "at_other_broadenings_microohm_cm": {"0.05 eV": 223.0, "0.2 eV": 204.0, "0.4 eV": 194.0}, "notes_on_the_results": {"cautions": ["In cells 1, 3, 4, 5 and 6, the program found no broadening at which the conductivity is level at 300 K.", "The ten checked alloys that were calculated at over 200 µΩ cm came out at 0.5 to 1.4 of their measured values, and mostly too low."]}}, "thermal_conductivity": {"method": "The electrons' part is from the same Kubo–Greenwood sums, in r²SCAN without spin, by our plane-wave PAW DFT code. The vibrations' part is by the harmonic theory of Allen and Feldman, in r²SCAN without spin, by our plane-wave PAW DFT code. That relaxed the atoms of cells 1 and 2 again, and found the force constants by perturbation theory, at 500 eV and Γ with the levels smeared by 0.2 eV. They were interpolated to 4×4×4 wavevectors, and the theory's delta function was given a standard deviation of 0.59 to 0.63 meV. The structure is frozen at every temperature. Anharmonicity and the long free paths of sound waves are left out.", "known_error": "It failed our check on 17 totals from laboratories, with a root-mean-square error of the logarithm of 44%, against 42% for a guess from one resistivity for all. Without one paper's three Fe–Sn films, whose values are indirect, those are 27 and 39%. By a split made afterwards, the seven non-magnetic ones, all bulk glasses of Zr or Pd, give 9 and 15%, but are too few to judge by. The electrons' part has the resistivity's error. In five non-magnetic glasses the vibrations' part was 0.4 to 0.8 of what the measured total leaves after the Wiedemann–Franz law. Only room temperature was compared.", "cautions": ["Some of these results are doubtful; see the notes after them."], "total_at_300_k_w_per_m_k": 4.1, "electrons_part_at_300_k_w_per_m_k": 3.48, "their_lorenz_number_v2_per_k2": 2.47e-08, "vibrations_part_at_300_k_w_per_m_k": 0.62, "total_by_temperature_w_per_m_k": {"100 K": 1.62, "150 K": 2.28, "200 K": 2.9, "250 K": 3.5, "300 K": 4.1, "400 K": 5.31, "500 K": 6.53, "600 K": 7.76}, "notes_on_the_results": {"cautions": ["In cell 1, some interpolated modes away from Γ are imaginary, and are left out."]}}, "thermopower": {"method": "The same Kubo–Greenwood sums, in r²SCAN without spin, by our plane-wave PAW DFT code.", "known_error": "It isn't converged in the mesh or the broadening, and halving or doubling that flipped its sign in about a third of 270 alloys. In three papers' nine glasses, eight of them based on Ca or Ga, its sign was right, and its root-mean-square error was 4 µV/K, against 6 for guessing zero. It didn't follow their changes with composition.", "at_300_k_microvolt_per_k": 1.2, "its_standard_error_over_the_cells": 0.9, "at_other_broadenings_microvolt_per_k": {"0.05 eV": 0.8, "0.2 eV": 1.1}}, "density_of_states": {"method": "Our sums over the same levels, in r²SCAN without spin, by our plane-wave PAW DFT code, each broadened by exp(−x²/s²) with s = 0.15 eV, and counting both spins.", "known_error": "It wasn't checked against measurements. A measured Sommerfeld coefficient is larger than the bare one, by the electrons' coupling to vibrations and spins.", "at_the_fermi_level_per_ev_and_atom": 0.77, "bare_sommerfeld_coefficient_mj_per_k2_and_mole_of_atoms": 1.8, "by_depth_below_the_fermi_level_per_ev_and_atom": {"0.5 eV": 0.85, "1 eV": 0.9, "1.5 eV": 1.25, "2 eV": 1.55, "2.5 eV": 1.73, "3 eV": 1.56, "3.5 eV": 0.98, "4 eV": 0.55, "4.5 eV": 0.54, "5 eV": 0.46, "5.5 eV": 0.39, "6 eV": 0.3, "6.5 eV": 0.22, "7 eV": 0.06, "7.5 eV": 0.0, "8 eV": 0.0}}, "thermodynamics": {"method": "Our harmonic sums over the modes of cells 1 and 2, in r²SCAN without spin, by our plane-wave PAW DFT code, at constant volume and with no part for electrons or spins.", "known_error": "They weren't checked against measurements. They leave out anharmonicity, expansion, the glass transition and the configurational entropy.", "heat_capacity_j_per_g_k": {"100 K": 0.233, "150 K": 0.31, "200 K": 0.349, "250 K": 0.371, "300 K": 0.385, "400 K": 0.399, "500 K": 0.406, "600 K": 0.41}, "vibrational_entropy_at_300_k_j_per_k_and_mole_of_atoms": 30.4, "zero_point_energy_mev_per_atom": 36.5}, "run_times": ["r²SCAN ground state and Kubo–Greenwood sums in our DFT code, 6 runs (96 to 104 atoms): 219 to 331 s each on 16 vCPUs (AMD EPYC).", "r²SCAN relaxation, perturbation theory and Allen–Feldman sums in our DFT code, 2 runs (96 to 104 atoms): 667 to 836 s each on 16 vCPUs (AMD EPYC)."]}